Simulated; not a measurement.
{"material": "amorphous SiO₂/largely crystalline HfO₂ with an oxide layer of 50% Ac and 50% Ce, at 3.6×10¹⁴ cations/cm²", "family": "thinner and thicker dipole layers between amorphous silica and largely crystalline hafnia", "design": {"dopant": "Ce", "codopant": "Ac", "share": 50, "cations": 4}, "added_cations_1e14_per_cm2": {"Ac": 1.81, "Ce": 1.81}, "method": "Learned potentials made this structure. NEP89 quenched the two films, and PET-MAD relaxed them, and then, with every mass set to 25 u, melted the middle of the stack at 5000 K, held it at 3200 K for 4.5 ps, cooled it to 1400 K in 9 ps and then to 100 K, and relaxed it. r²SCAN at 500 eV (PAW, Γ point, dipole correction) then relaxed it for up to 12 steps, towards 0.12 eV/Å. Atoms tagged 0 stayed where the potentials put them, and those tagged 2 moved as one body. The undoped stacks' and crystalline oxides' values were calculated beforehand in the DFT code, with the same PAW files. A threshold shift is the vacuum step of a blank, which is the same stack with a layer of HfO₂, less this stack's. The blank's layer has as many cations as this one. What HSE06 adds to the blank is taken from a blank with eight. No cell was tested for whether bonds still join the silica to the hafnia.", "check_against_measurements": "At this dose the method failed its check. With La, Al and Y, mean shifts from the blank were 0.165 V off, where predicting no shift gives 0.166, though the three came out in the measured order. From the stack with no layer, which wasn't the check's zero, they were 0.05 V off. The measured values were interpolated or scaled from other doses, and the other elements and quantities are unchecked at this one. No measured shift was compared for Ac. No measured shift was compared for Ce.", "limits": "There is no silicon channel, gate metal or fixed charge, and the layer was put at the interface by hand. The potentials have no explicit long-range electrostatics. PET-MAD's energies favour large dipoles more than r²SCAN's do, so it probably exaggerates differences between layers. The slab's free faces can set its gap. The melt's height is fixed by an assumed volume for each oxide, which the added thickness mostly repeats.", "note": "This is one small glass. Its step scatters from glass to glass by 0.6 to 1.2 V, depending on the layer, so only the mean of many is a prediction. A state's shares are as the DFT code divides it among the atoms, and another division would give other shares.", "zero_of_the_shifts": "The blank only adds HfO₂ to HfO₂, which should shift nothing, yet its vacuum step lies 0.21 ± 0.05 V from that of the stack with no layer, for an unknown cause. So the zero of these shifts is unsure by about that much, and those from the blank were mostly more negative than the measured ones.", "threshold_shift_of_all_cells_V": {"mean": -0.385, "standard_error": 0.079, "cells": 124, "mean_from_the_stack_with_no_layer": -0.179}, "r2SCAN": {"vacuum_step_hafnia_less_silica_eV": -1.852, "slab_gap_eV": 1.19, "highest_filled_state_shares": {"O": 0.93, "Si": 0.04, "Hf": 0.0, "Ac": 0.02, "Ce": 0.0}, "lowest_empty_state_shares": {"O": 0.04, "Si": 0.0, "Hf": 0.0, "Ac": 0.0, "Ce": 0.96}, "threshold_shift_V": -0.139, "largest_force_left_eV_per_angstrom": 0.374, "dopants": {"Ac": {"effective_coordination_number": 5.81, "oxygen_bond_angstrom": 2.529, "share_of_its_oxygens_on_Si": 0.45, "share_of_its_oxygens_on_Hf": 0.64}, "Ce": {"effective_coordination_number": 4.29, "oxygen_bond_angstrom": 2.183, "share_of_its_oxygens_on_Si": 0.33, "share_of_its_oxygens_on_Hf": 0.78}}, "Si_O_Si_bridges": 43, "oxygens_on_one_Si": 10, "O_O_bonds": 0}, "structure_from_the_learned_potentials": {"cell_angstrom": [10.5, 10.5, 28.0], "elements": "O O O Si O Si O Si O O O Si Si O Si O Si O O Si O O O Si Si O O O Si Si O Si O Si O Si O Si O Si O O Si O Si O O O O Si O O O O O O O O O O Si O Si O Si O O O O O Si O Hf Hf O Hf O O O O O O Hf O Hf Hf O Hf O Hf O O O O O Hf Hf Hf O O Hf O Hf O O O O Hf Hf O O O Hf O O O Hf O O Hf O O O Hf O O O O O O Hf O Hf O O O Hf O O Hf O O Hf O Ac O O O O O O Ce O Ac Ce", "tags": "11101001101000111110100100000011100101010110010010110101001111001000111022211212212212111122111211121212112121212212112221222121211121221212122111111111111", "positions_angstrom": [[2.421, 5.859, 9.903], [1.162, 4.41, 15.3], [4.591, 0.654, 9.929], [3.048, 6.274, 8.505], [6.396, 6.373, 10.127], [3.704, 4.766, 6.04], [3.866, 1.414, 7.55], [5.216, 1.396, 11.267], [0.495, 8.676, 11.988], [5.513, 8.206, 5.425], [3.503, 4.889, 11.987], [8.765, 9.824, 6.358], [5.03, 0.634, 8.367], [2.208, 0.648, 5.601], [2.075, 9.022, 11.674], [9.222, 0.05, 12.134], [5.687, 7.425, 9.042], [8.44, 8.108, 11.292], [8.43, 1.678, 9.9], [8.962, 6.721, 6.549], [1.996, 3.149, 13.13], [8.94, 5.704, 7.828], [10.147, 10.12, 5.513], [2.4, 6.032, 11.504], [7.987, 1.631, 8.344], [7.657, 6.452, 5.578], [0.04, 3.918, 8.986], [5.44, 9.821, 7.475], [5.764, 9.775, 5.868], [8.961, 4.293, 8.625], [2.862, 9.998, 12.632], [6.901, 7.609, 11.122], [0.823, 1.339, 9.135], [3.611, 1.467, 5.95], [2.461, 5.691, 5.437], [1.979, 8.03, 15.901], [8.666, 0.412, 7.547], [9.587, 1.568, 12.512], [1.766, 6.825, 7.684], [0.883, 10.214, 9.164], [6.324, 6.992, 7.622], [8.187, 4.242, 10.076], [2.907, 3.359, 11.813], [6.371, 1.542, 8.417], [6.106, 6.777, 6.017], [5.879, 0.375, 12.26], [8.414, 3.063, 7.695], [5.112, 5.533, 5.614], [2.042, 9.59, 10.117], [1.471, 6.856, 6.074], [6.138, 8.674, 10.054], [9.982, 9.622, 9.76], [4.819, 0.511, 5.273], [9.712, 2.764, 16.852], [8.879, 8.308, 6.954], [4.067, 2.258, 12.105], [3.632, 4.993, 7.66], [3.628, 3.132, 5.627], [2.863, 7.56, 11.816], [0.061, 2.377, 11.419], [9.634, 9.214, 11.297], [6.333, 7.27, 12.614], [1.202, 9.896, 6.02], [1.726, 8.403, 5.54], [7.736, 2.856, 10.824], [1.096, 9.805, 7.624], [4.09, 7.516, 8.703], [7.354, 10.024, 5.541], [6.153, 2.676, 10.834], [2.219, 3.18, 10.367], [0.719, 2.73, 9.94], [10.402, 6.494, 5.807], [4.138, 9.553, 22.293], [9.395, 9.548, 22.305], [5.285, 0.8, 22.727], [5.776, 7.595, 17.336], [6.537, 9.569, 17.193], [0.359, 2.548, 20.908], [3.272, 8.452, 15.154], [5.61, 6.052, 20.908], [5.281, 4.302, 22.722], [4.516, 2.955, 17.413], [4.134, 6.049, 22.292], [8.141, 2.548, 20.722], [5.699, 0.956, 17.226], [1.476, 0.8, 21.19], [4.074, 8.154, 18.265], [9.524, 7.728, 16.107], [9.645, 4.247, 18.893], [8.532, 5.989, 18.628], [0.362, 9.549, 20.91], [8.136, 6.051, 20.721], [4.766, 5.733, 17.853], [2.032, 4.357, 18.743], [9.148, 9.745, 16.462], [1.471, 7.798, 21.186], [6.052, 4.322, 17.115], [2.922, 2.338, 18.539], [9.281, 7.905, 18.253], [2.845, 0.804, 22.666], [2.638, 9.556, 18.607], [0.038, 7.794, 22.72], [2.977, 6.32, 18.55], [5.28, 7.8, 22.724], [7.058, 4.296, 19.01], [7.075, 2.493, 17.038], [8.099, 0.8, 22.684], [6.898, 6.216, 14.302], [4.135, 2.549, 22.295], [1.87, 2.354, 16.844], [2.884, 6.046, 20.703], [10.137, 1.77, 14.018], [1.472, 4.298, 21.188], [2.89, 9.56, 20.705], [9.864, 5.86, 16.948], [5.616, 9.553, 20.913], [8.444, 2.54, 18.598], [7.262, 6.043, 17.006], [2.841, 4.301, 22.661], [9.393, 2.545, 22.305], [0.356, 6.047, 20.905], [4.88, 0.922, 15.422], [8.095, 7.8, 22.678], [6.726, 4.3, 21.204], [0.038, 4.297, 22.722], [8.189, 7.613, 14.774], [2.888, 2.547, 20.704], [8.565, 5.069, 13.953], [2.842, 7.802, 22.656], [9.439, 0.758, 18.488], [8.192, 9.623, 18.506], [5.707, 4.555, 15.144], [9.39, 6.046, 22.304], [6.936, 7.737, 19.083], [8.095, 4.299, 22.678], [8.145, 9.557, 20.722], [0.529, 4.257, 17.176], [0.042, 0.797, 22.725], [1.696, 7.81, 19.165], [6.73, 0.801, 21.207], [5.66, 7.41, 15.386], [5.615, 2.55, 20.914], [6.725, 7.801, 21.205], [0.635, 7.826, 15.031], [4.857, 9.368, 13.764], [8.308, 2.613, 12.331], [0.973, 5.619, 12.142], [6.938, 0.864, 19.073], [4.06, 0.581, 18.338], [1.645, 0.815, 19.084], [1.579, 9.376, 16.882], [10.452, 4.322, 13.55], [2.147, 6.639, 16.796], [3.652, 2.955, 14.863], [0.025, 0.832, 16.346]]}, "structure_after_r2SCAN": {"cell_angstrom": [10.5, 10.5, 28.0], "elements": "O O O Si O Si O Si O O O Si Si O Si O Si O O Si O O O Si Si O O O Si Si O Si O Si O Si O Si O Si O O Si O Si O O O O Si O O O O O O O O O O Si O Si O Si O O O O O Si O Hf Hf O Hf O O O O O O Hf O Hf Hf O Hf O Hf O O O O O Hf Hf Hf O O Hf O Hf O O O O Hf Hf O O O Hf O O O Hf O O Hf O O O Hf O O O O O O Hf O Hf O O O Hf O O Hf O O Hf O Ac O O O O O O Ce O Ac Ce", "tags": "11101001101000111110100100000011100101010110010010110101001111001000111022211212212212111122111211121212112121212212112221222121211121221212122111111111111", "positions_angstrom": [[2.515, 5.766, 9.904], [0.925, 5.318, 15.034], [4.531, 0.716, 9.9], [3.048, 6.274, 8.505], [6.344, 6.599, 10.233], [3.704, 4.766, 6.04], [3.866, 1.414, 7.55], [5.192, 1.545, 11.145], [0.405, 8.731, 11.994], [5.513, 8.206, 5.425], [3.333, 4.855, 12.179], [8.765, 9.824, 6.358], [5.03, 0.634, 8.367], [2.208, 0.648, 5.601], [2.0, 8.984, 11.694], [9.246, 0.223, 12.225], [5.686, 7.51, 9.01], [8.364, 8.345, 11.278], [8.341, 1.748, 9.927], [8.962, 6.721, 6.549], [1.869, 3.115, 13.264], [8.94, 5.704, 7.828], [10.147, 10.12, 5.513], [2.314, 5.986, 11.474], [7.987, 1.631, 8.344], [7.657, 6.452, 5.578], [0.04, 3.918, 8.986], [5.44, 9.821, 7.475], [5.764, 9.775, 5.868], [8.961, 4.293, 8.625], [2.775, 9.935, 12.694], [6.803, 7.967, 11.075], [0.862, 1.371, 9.15], [3.611, 1.467, 5.95], [2.461, 5.691, 5.437], [1.956, 9.127, 15.963], [8.666, 0.412, 7.547], [9.47, 1.784, 12.518], [1.766, 6.825, 7.684], [0.891, 10.244, 9.17], [6.324, 6.992, 7.622], [8.153, 4.328, 10.043], [2.775, 3.269, 11.944], [6.371, 1.542, 8.417], [6.106, 6.777, 6.017], [6.063, 0.601, 12.072], [8.414, 3.063, 7.695], [5.112, 5.533, 5.614], [2.015, 9.571, 10.138], [1.471, 6.856, 6.074], [6.153, 8.881, 9.836], [9.957, 9.778, 9.792], [4.819, 0.511, 5.273], [9.526, 3.792, 16.617], [8.879, 8.308, 6.954], [3.985, 2.197, 12.078], [3.632, 4.993, 7.66], [3.628, 3.132, 5.627], [2.713, 7.503, 11.823], [-0.044, 2.494, 11.406], [9.593, 9.39, 11.328], [6.172, 7.862, 12.557], [1.202, 9.896, 6.02], [1.726, 8.403, 5.54], [7.613, 2.97, 10.768], [1.096, 9.805, 7.624], [4.09, 7.516, 8.703], [7.354, 10.024, 5.541], [6.012, 2.908, 10.71], [2.165, 3.196, 10.46], [0.694, 2.755, 9.953], [10.402, 6.494, 5.807], [3.959, 10.609, 22.105], [9.216, 10.604, 22.117], [5.106, 1.856, 22.539], [5.473, 8.686, 17.135], [6.279, 10.649, 16.979], [0.179, 3.604, 20.72], [3.486, 9.646, 16.025], [5.431, 7.108, 20.72], [5.102, 5.358, 22.534], [4.339, 4.028, 17.348], [3.955, 7.105, 22.104], [7.962, 3.604, 20.534], [5.5, 2.07, 17.033], [1.297, 1.856, 21.002], [3.994, 9.085, 18.511], [9.616, 8.79, 15.901], [9.446, 5.302, 18.655], [8.351, 7.093, 18.407], [0.182, 10.606, 20.722], [7.957, 7.107, 20.533], [4.506, 6.805, 17.545], [1.818, 5.393, 18.601], [8.925, 10.726, 16.271], [1.292, 8.854, 20.998], [5.867, 5.386, 17.011], [2.724, 3.37, 18.396], [9.151, 8.955, 18.055], [2.666, 1.86, 22.478], [2.582, 10.568, 18.437], [-0.141, 8.85, 22.532], [2.81, 7.35, 18.457], [5.101, 8.856, 22.535], [6.866, 5.351, 18.86], [6.903, 3.571, 16.863], [7.92, 1.856, 22.495], [6.868, 7.095, 14.274], [3.956, 3.605, 22.107], [1.658, 3.429, 16.724], [2.704, 7.102, 20.515], [9.914, 2.176, 14.036], [1.293, 5.354, 21.0], [2.71, 10.617, 20.517], [9.697, 6.913, 16.732], [5.437, 10.609, 20.725], [8.255, 3.593, 18.402], [7.042, 7.101, 16.837], [2.662, 5.357, 22.473], [9.214, 3.601, 22.117], [0.177, 7.103, 20.717], [4.633, 2.119, 15.281], [7.916, 8.856, 22.49], [6.547, 5.356, 21.016], [-0.142, 5.353, 22.534], [8.351, 8.385, 14.58], [2.709, 3.604, 20.516], [8.359, 5.673, 13.817], [2.662, 8.858, 22.467], [9.246, 1.791, 18.262], [7.964, 10.628, 18.261], [5.58, 5.585, 15.048], [9.211, 7.102, 22.116], [6.772, 8.812, 18.844], [7.916, 5.355, 22.49], [7.966, 10.614, 20.534], [0.336, 5.295, 16.972], [-0.137, 1.853, 22.537], [1.517, 8.856, 18.985], [6.551, 1.857, 21.019], [5.632, 8.47, 15.164], [5.436, 3.606, 20.726], [6.546, 8.857, 21.017], [0.814, 9.0, 14.846], [4.736, 10.405, 13.883], [8.16, 2.782, 12.294], [0.818, 5.602, 11.952], [6.773, 1.917, 18.882], [3.897, 1.634, 18.176], [1.487, 1.818, 18.906], [1.248, 10.396, 16.858], [10.088, 4.708, 13.449], [1.927, 7.646, 16.685], [3.357, 4.259, 14.832], [-0.145, 1.806, 16.268]]}, "run_times": ["melt and quench of 2 cells with the learned potential PET-MAD, 64 runs (155 atoms): 1,849 to 4,348 s each on 4 vCPUs (AMD EPYC, Intel Xeon).", "r²SCAN relaxation, 128 runs (155 atoms): 403 to 8,822 s each on 16 vCPUs (AMD EPYC, Intel Xeon).", "HSE06 single point, 4 runs (155 atoms): 722 to 1,228 s each on 16 vCPUs (AMD EPYC, Intel Xeon)."]}